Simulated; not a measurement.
{"formula": "Na2SeO3", "space_group": "P2_1/c", "property": "large polarons", "method": {"name": "r²SCAN, by Fröhlich's model and Feynman's solution of it, from the band masses, the Born charges and the vibrations at Γ", "program": "dft", "known_error": "In our tests on six simple semiconductors and halides, the electrons' coupling lay within 20% of the value that follows from measurements in five (listed by Devreese, arXiv:cond-mat/0004497) and was half of it in CuCl (whose measured phonon we took from memory), and holes, edges of d or f bands and compounds of Pb, Bi or Po weren't tested."}, "notes": ["Spin–orbit coupling is left out. Where an edge is made of the levels of Se, other than s levels, it can change that carrier's mass severalfold, and the other values change with the mass.", "Masses are in electron masses, at the polar phonons' energy from each band edge, and α is the Fröhlich coupling. The model leaves out short-range forces, which can trap a carrier whatever its α.", "Here k is in the reciprocal vectors of the cell that is given.", "The remaining notes are on the crystal's structure and ground state.", "The gap in r²SCAN is typically 20 to 30% too narrow, by our tests."], "caution": "Some of these results are doubtful; see the notes after them.", "structure": {"cell": {"a": 4.865, "b": 9.942, "c": 6.816, "beta": 91.17}, "sites": [["Na", "4e", 0.2395, 0.087, 0.1497], ["Na", "4e", 0.2576, 0.7468, 0.0884], ["Se", "4e", 0.2761, 0.0836, 0.6872], ["O", "4e", 0.2181, 0.21, 0.8526], ["O", "4e", 0.2531, 0.558, 0.3302], ["O", "4e", 0.3779, 0.5995, 0.837]], "relaxed_in": "r²SCAN", "starting_structure": "a measured one from the Crystallography Open Database"}, "values": {"electron_frohlich_coupling": 4.72, "electron_polaron_binding_meV": 233, "electron_polaron_mass_m_e": 5.8, "hole_frohlich_coupling": 5.7, "hole_polaron_binding_meV": null, "hole_polaron_mass_m_e": null, "mean_longitudinal_polar_phonon_meV": 46}, "ground_state": {"method": "r²SCAN", "program": "dft", "energy_above_hull_meV_per_atom": 0, "magnetic_order": "none"}, "notes_on_the_results": {"notes": ["ε∞ is 2.76 and ε₀ is 6.43, and 1/ε∞ − 1/ε₀, as a mean over directions, is 0.207. The longitudinal polar modes that screen most lie between 21 and 99 meV. One mean stands for them only roughly.", "Electrons, at the zone-boundary point k = (0.5, 0, 0): the conductivity mass is 1.5, and α uses ⟨√m⟩² = 1.6. Summed over the polar modes, α is 4.72, and with a mean phonon of 46 meV the length √(ħ/2mω) is 7.2 Å. The polaron is bound by 233 meV, and its mass is 5.8. With the band's anisotropy, the coupling adds to the polaron's mass, to first order, as α = 5.26 would in a round band. By direction and band, the masses run from about 0.80 to 2.6 or more, so one mass stands for them only roughly.", "Holes, at a point near k = (0.49, 0, 0.25): the conductivity mass is 2.7, and α uses ⟨√m⟩² = 2.4. Summed over the polar modes, α is 5.70, and with a mean phonon of 46 meV the length √(ħ/2mω) is 5.9 Å. The polaron is bound by 292 meV, and its mass is 16. The polaron's binding and mass count as no value, since so strongly coupled a carrier may well trap itself and hop, which a large polaron's model doesn't describe.", "Each band within 0.12 eV of an edge is calculated out to 0.4 Å⁻¹ from it, and interpolated smoothly between the calculated directions. The conductivity mass is from the carriers' mean squared speed in those bands, by Boltzmann's weights. Their kT is set to two fifths of the phonons' energy, so that a parabolic band's current would be carried at that energy.", "For the coupling and the range of masses, a band is taken as a parabola in each direction, which understates α and the polaron's mass where it flattens further out. Where it doesn't reach the phonons' energy, the parabola is fitted where it comes nearest to that, and is rough. In the coupling, a split-off band counts by its Boltzmann factor at 300 K, or is left out if it's over 0.04 eV away and flat in some direction. A polaron's mass is the conductivity mass times the factor that Feynman's whole solution gives for the ellipsoid that best fits its band."]}, "run_times": {"this_property": ["r²SCAN DFPT Γ-point phonons, permittivity and Born charges with their ground state (24 atoms, 36 k-points, further k-points of its own for the field's response): 3.2 min on 4 vCPUs (Intel Xeon 6975P-C).", "r²SCAN single point with band energies, 2 runs (24 atoms, 36 k-points): 20 s (bands at 197 k-points) and 23 s (bands at 105 k-points) on 16 vCPUs (Intel Xeon).", "r²SCAN single point with band energies (24 atoms, 36 k-points, bands at 1 k-point): 14 s on 4 vCPUs (Intel Xeon).", "Together these used 25 vCPU-minutes."]}}